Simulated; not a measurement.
{"formula": "SrRhGa11", "space_group": "C2/m", "property": "electric field gradients and quadrupole couplings", "method": {"name": "r²SCAN", "program": "dft", "known_error": "In our tests on 74 crystals, 83 quadrupole couplings of various elements lay typically 10% from the measured ones, and within 25% four times in five, though small ones can be far off."}, "notes": ["The gradients are for atoms at rest. Vzz is the tensor's principal value of largest size. A coupling is the size of eQVzz/h, for the isotope's tabulated quadrupole moment Q (Stone, IAEA, INDC(NDS)-0833, 2021). A site's number counts its element's sites in the structure's order."], "caution": "Some of these results are doubtful; see the notes after them.", "structure": {"cell": {"a": 5.152, "b": 12.232, "c": 8.007, "beta": 107.52}, "sites": [["Sr", "2a", 0, 0, 0], ["Rh", "2d", 0, 0.5, 0.5], ["Ga", "2c", 0, 0, 0.5], ["Ga", "4e", 0.25, 0.25, 0], ["Ga", "8j", 0.1277, 0.3855, 0.2469], ["Ga", "8j", 0.204, 0.1741, 0.3715]], "relaxed_in": "r²SCAN", "starting_structure": "a calculated one from the Alexandria database"}, "values": {"sites": {"Sr": {"Vzz_1e21_V_per_m2": 3.99, "asymmetry": 0.49, "isotope": "87Sr", "quadrupole_coupling_size_MHz": 29.4, "highest_NQR_line_MHz": 4.81}, "Rh": {"Vzz_1e21_V_per_m2": -1.12, "asymmetry": 0.67}, "Ga1": {"Vzz_1e21_V_per_m2": -7.96, "asymmetry": 0.54, "Vzz_axis": "along a (towards a neighbouring Rh)", "isotope": "69Ga", "quadrupole_coupling_size_MHz": 32.9, "highest_NQR_line_MHz": 17.2}, "Ga2": {"Vzz_1e21_V_per_m2": -5.81, "asymmetry": 0.97, "Vzz_axis": "at 34° to its shortest bond (to Ga)", "isotope": "69Ga", "quadrupole_coupling_size_MHz": 24.0, "highest_NQR_line_MHz": 13.8}, "Ga3": {"Vzz_1e21_V_per_m2": -4.07, "asymmetry": 0.9, "Vzz_axis": "at 25° to its shortest bond (to Rh)", "isotope": "69Ga", "quadrupole_coupling_size_MHz": 16.8, "highest_NQR_line_MHz": 9.48}, "Ga4": {"Vzz_1e21_V_per_m2": -7.33, "asymmetry": 0.17, "Vzz_axis": "at 23° to its shortest bond (to Rh)", "isotope": "69Ga", "quadrupole_coupling_size_MHz": 30.3, "highest_NQR_line_MHz": 15.2}}}, "ground_state": {"method": "r²SCAN", "program": "dft", "energy_above_hull_meV_per_atom": 141, "magnetic_order": "none"}, "notes_on_the_results": {"notes": ["By Löwdin's projections, Ga1's p orbital along the axis of Vzz holds 0.78 electrons, and the two across it 0.66 each on average; Ga2's p orbital along the axis of Vzz holds 0.72 electrons, and the two across it 0.59 each on average; Ga4's p orbital along the axis of Vzz holds 0.71 electrons, and the two across it 0.57 each on average. These counts move charge from anions to cations, so they compare only between sites with like neighbours, and to about 0.03 electron. In our tests an imbalance of under 0.2 electron followed the gradient poorly.", "At Sr and Rh, a coarser mesh of k-points may change the gradient by up to a quarter, or by 0.04 × 10²¹ V/m² where it is small.", "Where the asymmetry is near 1, Vzz's sign and axis say little."]}, "run_times": {"this_property": ["r²SCAN single point with electric field gradients, 2 runs (13 atoms): 22 s (360 k-points) and 33 s (882 k-points) on 16 vCPUs (Intel Xeon).", "r²SCAN single point (13 atoms, 360 k-points): 31 s on 16 vCPUs (Intel Xeon).", "Together these used 23 vCPU-minutes."]}}